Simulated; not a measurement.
{"formula": "SrGa2O4", "space_group": "I-42d", "property": "orbital make-up of the electronic states", "method": {"name": "r²SCAN, with Löwdin's projections of the states", "program": "our DFT code", "known_error": "In our tests on 61 crystals, our DFT code and VASP agreed within 0.05 eV on a centre and 1 point on a share nine times in ten, but another choice of orbitals often changes a share by 10 to 60% of itself, and typically moves a centre by 0.1 eV, or by 0.3 for an early metal's d and 0.7 for a metal's p."}, "notes": ["Our DFT code projects the states on free atoms' orbitals, made orthogonal by Löwdin's method, and our own script averages over energy, so counts and shares are approximate.", "A shell's centre is the mean energy of the middle 80% of its filled states, over all its element's atoms, and its marks are the means around their 10% and 90% points. Its count includes its share of the bonds, so a formally empty shell has one too.", "What a shell has below the lowest energy that is counted, as in the 2s bands of N, O and F, is left out, so its count can be short.", "Energies are from the valence-band top, and states are counted down to −12 eV, or −17 for Ga 4s. A shell may have gaps between its marks, so its centre is a mean and needn't be a level. Weight in a distant band can pull a mark far out, and the centre too.", "The shares of the highest filled and the lowest empty state are means over any states that are degenerate with them. Those within 0.3 eV can differ, since a flatter band nearby can outweigh that state.", "The empty d shell of Sr is projected on for the shares, and not for the counts.", "The d shell of Sr is wide enough to take in part of the neighbours' states, so its weight in the filled states can be too high.", "The remaining notes are on the crystal's structure and ground state.", "The gap in r²SCAN is typically 20 to 30% too narrow, by our tests."], "caution": "Some of these results are doubtful; see the notes after them.", "structure": {"cell": {"a": 7.731, "c": 6.269}, "sites": [["Sr", "4a", 0, 0, 0], ["Ga", "8d", 0.4302, 0.25, 0.125], ["O", "16e", 0.0533, 0.7077, 0.8785]], "relaxed_in": "r²SCAN", "starting_structure": "a calculated one from the Alexandria database"}, "values": {"filled_shells": {"Ga 4s": {"electrons_per_atom": 0.5, "centre_eV": -5.06, "lower_mark_eV": -6.8, "upper_mark_eV": -3.5}, "Ga 4p": {"electrons_per_atom": 0.8, "centre_eV": -2.73, "lower_mark_eV": -4.2, "upper_mark_eV": -1.6}, "O 2p": {"electrons_per_atom": 5.0, "centre_eV": -1.62, "lower_mark_eV": -4.3, "upper_mark_eV": -0.2}}, "shares_within_0.3_eV_of_the_valence_band_top_percent": {"O 2p": 95, "Sr 4d": 2, "the rest": 3}, "shares_within_0.3_eV_of_the_conduction_band_bottom_percent": {"Ga 4s": 26, "O 2p": 12, "Ga 4p": 1, "Sr 4d": 1, "the rest": 60}, "shares_of_the_highest_filled_state_percent": {"O 2p": 97, "the rest": 3}, "shares_of_the_lowest_empty_state_percent": {"Ga 4s": 26, "O 2p": 9, "the rest": 65}}, "ground_state": {"method": "r²SCAN", "program": "our DFT code", "energy_above_hull_meV_per_atom": 97, "magnetic_order": "none"}, "notes_on_the_results": {"notes": ["The rest of the states lies in shells that aren't named, such as most elements' outer s, or in no orbital, as between the atoms. At the conduction-band bottom it is so large that the named shells are a poor description. Most metals' empty p shells aren't projected on, so their neighbours' counts and shares take in part of that weight.", "The remaining notes are on the crystal's structure and ground state.", "The crystal lies 97 meV per atom above another structure of this formula, one from the Materials Project in space group P2_1/c."]}, "run_times": {"this_property": ["Our DFT code, r²SCAN single point with density of states, 2 runs (14 atoms, 5×5×5 k-mesh, 12×12×12 k-mesh for the density of states): 24 to 29 s each on 16 vCPUs (AMD EPYC).", "Of these, the runs added for the analysis of the shells (methods run: r²SCAN) used 6.4 vCPU-minutes.", "Of these, the runs added for the analysis of the band edges (methods run: r²SCAN) used 7.7 vCPU-minutes.", "A calculation may also rest on runs that weren't added for it."]}}